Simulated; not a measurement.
{"material": "amorphous SiO₂/largely crystalline HfO₂ with an oxide layer of 75% Sr and 25% La", "family": "dipole layers between amorphous silica and largely crystalline hafnia", "design": {"dopant": "La", "codopant": "Sr", "share": 75}, "added_cations_1e14_per_cm2": {"La": 1.81, "Sr": 5.44}, "method": "Learned potentials made this structure. NEP89 quenched the two films, and PET-MAD relaxed them, and then, with every mass set to 25 u, melted the middle of the stack at 5000 K, held it at 3200 K for 4.5 ps, cooled it to 1400 K in 9 ps and then to 100 K, and relaxed it. r²SCAN at 500 eV (PAW, Γ point, dipole correction) then relaxed it for up to 12 steps, towards 0.12 eV/Å. Atoms tagged 0 stayed where the potentials put them, and those tagged 2 moved as one body. The undoped stacks' and crystalline oxides' values were calculated beforehand in the DFT code, with the same PAW files. A threshold shift is the vacuum step of a blank, which is the same stack with a layer of HfO₂, less this stack's.", "check_against_measurements": "This method missed its check: for six elements, differences between mean shifts were 0.32 V off, where 0.25 was allowed and predicting no change gives 0.44. That supports a large change's direction, and not its size. The other quantities are unchecked. Measured with Sr alone, in other stacks: the most negative of five caps of unknown dose (Kirsch et al., Applied Physics Letters, 2008), whose shifts were 0.25 to 0.6 V in size (Sivasubramani et al., VLSI Symposium 2007).", "limits": "There is no silicon channel, gate metal or fixed charge, and the layer was put at the interface by hand. The potentials have no explicit long-range electrostatics. PET-MAD's energies favour large dipoles more than r²SCAN's do, so it probably exaggerates differences between layers. The slab's free faces can set its gap. The melt's height is fixed by an assumed volume for each oxide, which the added thickness mostly repeats.", "note": "This is one small glass. Its step scatters from glass to glass by 0.6 to 1.2 V, depending on the layer, so only the mean of many is a prediction. A state's shares are as the DFT code divides it among the atoms, and another division would give other shares.", "zero_of_the_shifts": "The blank only adds HfO₂ to HfO₂, which should shift nothing, yet its vacuum step lies 0.26 ± 0.05 V from that of the stack with no layer, for an unknown cause. So the zero of these shifts is unsure by about that much, and those from the blank were mostly more negative than the measured ones.", "threshold_shift_of_all_cells_V": {"mean": -1.017, "standard_error": 0.077, "cells": 128, "mean_from_the_stack_with_no_layer": -0.752}, "r2SCAN": {"vacuum_step_hafnia_less_silica_eV": 0.335, "slab_gap_eV": 3.647, "highest_filled_state_shares": {"Si": 0.0, "O": 0.96, "Hf": 0.04, "Sr": 0.0, "La": 0.0}, "lowest_empty_state_shares": {"Si": 0.2, "O": 0.73, "Hf": 0.01, "Sr": 0.06, "La": 0.01}, "threshold_shift_V": -2.267, "largest_force_left_eV_per_angstrom": 0.106, "dopants": {"La": {"effective_coordination_number": 5.26, "oxygen_bond_angstrom": 2.429, "share_of_its_oxygens_on_Si": 0.27, "share_of_its_oxygens_on_Hf": 0.82}, "Sr": {"effective_coordination_number": 5.49, "oxygen_bond_angstrom": 2.537, "share_of_its_oxygens_on_Si": 0.45, "share_of_its_oxygens_on_Hf": 0.66}}, "Si_O_Si_bridges": 42, "oxygens_on_one_Si": 12, "O_O_bonds": 0}, "structure_from_the_learned_potentials": {"cell_angstrom": [10.5, 10.5, 29.0], "elements": "Si O O O O Si Si O O O Si O Si O O Si Si O Si Si O O O O O O O Si O O Si O O O O O O O Si O Si Si O O Si O Si O O O O Si O O O O Si O O O Si O O Si O O Si O O Si Si Si O Hf Hf O O O O O O O O Hf O Hf O O O O O Hf O Hf O Hf O O O O O Hf Hf O O Hf Hf O O O O O Hf Hf O O O O Hf Hf O O O O Hf Hf O O O O Hf Hf O O Hf Hf O Hf Hf O O O Hf O O O Sr Sr O O O Sr O O Sr O La Sr O La Sr", "tags": "00000101101101110010101010110010110000110110010101101101111000011010010022122212111111222121212112212111221211122211112212211211122222211221221111111111111111111", "positions_angstrom": [[2.89, 8.423, 5.678], [7.888, 6.806, 6.026], [8.286, 2.009, 7.005], [9.665, 8.575, 5.53], [4.387, 8.602, 5.103], [9.03, 0.54, 12.241], [6.776, 9.222, 8.56], [4.151, 3.45, 9.704], [8.94, 4.426, 13.99], [8.072, 8.752, 7.696], [9.385, 8.028, 11.605], [7.389, 5.404, 10.349], [1.938, 3.24, 6.745], [9.161, 7.372, 10.148], [8.431, 7.384, 12.736], [8.033, 6.492, 9.382], [1.843, 8.073, 8.219], [3.144, 2.26, 6.266], [7.182, 7.716, 13.772], [1.388, 6.0, 6.22], [6.295, 2.185, 10.333], [4.971, 0.527, 5.513], [2.64, 9.252, 12.242], [1.742, 9.541, 5.321], [3.354, 5.908, 12.448], [8.966, 5.626, 8.215], [6.71, 7.603, 9.217], [7.374, 4.801, 14.318], [0.643, 9.047, 7.678], [0.4, 2.81, 6.441], [0.459, 1.079, 10.006], [2.182, 4.626, 5.982], [1.99, 4.403, 10.818], [6.373, 4.45, 13.048], [7.006, 9.18, 5.268], [5.868, 2.868, 5.957], [1.496, 6.551, 7.752], [10.315, 5.756, 5.922], [1.611, 8.837, 11.12], [6.697, 10.209, 9.817], [8.16, 8.385, 6.102], [6.244, 0.713, 11.077], [9.823, 1.544, 11.111], [10.125, 0.452, 6.05], [8.85, 5.644, 6.591], [1.874, 1.875, 10.266], [0.329, 9.528, 6.14], [2.216, 8.068, 9.788], [4.987, 1.571, 8.017], [7.476, 1.028, 12.107], [0.476, 7.905, 11.851], [9.874, 1.693, 7.022], [0.846, 10.077, 10.368], [4.883, 0.458, 11.802], [2.157, 7.042, 5.243], [0.883, 4.898, 13.075], [2.356, 4.671, 12.401], [0.414, 2.75, 14.48], [5.761, 7.784, 13.063], [5.635, 9.435, 7.433], [4.702, 1.822, 6.424], [6.578, 3.609, 8.319], [3.113, 8.473, 7.295], [0.11, 4.307, 14.4], [6.558, 4.077, 15.488], [1.97, 3.516, 8.33], [2.518, 3.303, 9.801], [10.328, 1.296, 8.507], [8.047, 4.34, 6.127], [5.454, 2.716, 9.078], [7.188, 3.207, 6.849], [5.518, 9.542, 5.82], [3.516, 2.066, 22.069], [0.016, 0.596, 23.462], [4.714, 3.834, 14.486], [7.012, 2.066, 22.074], [5.261, 4.553, 23.839], [5.267, 6.994, 23.89], [6.199, 0.668, 18.652], [5.268, 9.803, 23.836], [8.217, 0.527, 16.538], [2.918, 4.034, 17.976], [8.203, 5.797, 19.139], [6.936, 4.389, 19.784], [6.841, 3.447, 18.048], [8.77, 9.013, 16.394], [0.013, 4.594, 21.882], [0.01, 7.317, 22.077], [0.021, 9.845, 21.878], [7.243, 6.37, 14.722], [1.768, 9.8, 23.833], [2.133, 5.645, 16.913], [3.513, 4.594, 21.884], [3.687, 4.714, 19.674], [0.014, 2.068, 22.076], [7.934, 1.832, 18.219], [10.447, 8.961, 18.045], [3.514, 7.315, 22.08], [8.762, 4.553, 23.838], [7.126, 8.731, 17.77], [7.018, 7.313, 22.071], [9.668, 7.006, 18.677], [10.176, 1.289, 15.662], [0.61, 5.699, 18.425], [1.768, 1.742, 23.886], [3.517, 0.596, 23.461], [3.425, 8.296, 19.475], [8.76, 6.998, 23.897], [1.466, 1.029, 16.417], [8.693, 0.394, 19.488], [8.587, 3.07, 20.066], [3.52, 9.84, 21.879], [7.014, 5.847, 23.466], [8.762, 3.183, 22.364], [5.115, 3.273, 20.26], [3.307, 9.65, 18.068], [2.152, 7.543, 16.258], [3.728, 5.207, 15.511], [7.013, 0.598, 23.465], [8.764, 8.433, 22.362], [0.616, 5.066, 15.704], [1.762, 4.55, 23.838], [8.768, 9.806, 23.83], [8.977, 7.071, 16.846], [7.054, 9.556, 19.57], [1.763, 8.431, 22.362], [3.323, 9.827, 15.126], [1.109, 1.031, 19.375], [2.144, 3.375, 20.335], [5.262, 1.746, 23.892], [5.263, 3.185, 22.364], [5.267, 8.431, 22.363], [1.758, 6.992, 23.892], [7.014, 9.843, 21.881], [0.009, 5.846, 23.468], [1.872, 9.564, 16.518], [1.64, 8.616, 20.261], [1.765, 3.184, 22.362], [3.511, 5.845, 23.469], [9.534, 0.756, 13.692], [8.762, 1.746, 23.891], [7.015, 4.591, 21.883], [0.019, 10.028, 19.778], [5.442, 5.664, 19.306], [10.481, 9.646, 15.546], [8.997, 9.586, 11.571], [6.615, 6.115, 17.182], [3.388, 7.593, 14.104], [9.623, 2.491, 17.25], [7.456, 8.912, 14.822], [3.092, 6.538, 18.747], [8.184, 3.566, 11.52], [3.191, 3.396, 13.031], [5.284, 8.64, 20.2], [5.317, 6.392, 11.174], [4.614, 1.942, 14.867], [3.159, 0.866, 13.354], [5.579, 0.032, 16.257], [8.84, 8.417, 20.182], [0.302, 3.38, 19.081], [3.535, 1.354, 19.547]]}, "structure_after_r2SCAN": {"cell_angstrom": [10.5, 10.5, 29.0], "elements": "Si O O O O Si Si O O O Si O Si O O Si Si O Si Si O O O O O O O Si O O Si O O O O O O O Si O Si Si O O Si O Si O O O O Si O O O O Si O O O Si O O Si O O Si O O Si Si Si O Hf Hf O O O O O O O O Hf O Hf O O O O O Hf O Hf O Hf O O O O O Hf Hf O O Hf Hf O O O O O Hf Hf O O O O Hf Hf O O O O Hf Hf O O O O Hf Hf O O Hf Hf O Hf Hf O O O Hf O O O Sr Sr O O O Sr O O Sr O La Sr O La Sr", "tags": "00000101101101110010101010110010110000110110010101101101111000011010010022122212111111222121212112212111221211122211112212211211122222211221221111111111111111111", "positions_angstrom": [[2.89, 8.423, 5.678], [7.888, 6.806, 6.026], [8.286, 2.009, 7.005], [9.665, 8.575, 5.53], [4.387, 8.602, 5.103], [9.091, 0.459, 12.192], [6.776, 9.222, 8.56], [4.16, 3.441, 9.678], [9.235, 4.292, 14.028], [8.072, 8.752, 7.696], [9.467, 7.968, 11.539], [7.404, 5.407, 10.326], [1.938, 3.24, 6.745], [9.225, 7.369, 10.06], [8.568, 7.208, 12.628], [8.057, 6.493, 9.374], [1.843, 8.073, 8.219], [3.144, 2.26, 6.266], [7.358, 7.534, 13.702], [1.388, 6.0, 6.22], [6.3, 2.168, 10.337], [4.971, 0.527, 5.513], [2.692, 9.231, 12.232], [1.742, 9.541, 5.321], [3.456, 5.862, 12.197], [8.966, 5.626, 8.215], [6.732, 7.604, 9.192], [7.66, 4.621, 14.316], [0.643, 9.047, 7.678], [0.4, 2.81, 6.441], [0.515, 0.993, 9.969], [2.182, 4.626, 5.982], [1.962, 4.156, 10.909], [6.672, 4.206, 13.058], [7.006, 9.18, 5.268], [5.868, 2.868, 5.957], [1.496, 6.551, 7.752], [10.315, 5.756, 5.922], [1.677, 8.803, 11.112], [6.719, 10.218, 9.799], [8.16, 8.385, 6.102], [6.281, 0.698, 11.1], [9.921, 1.472, 11.101], [10.125, 0.452, 6.05], [8.85, 5.644, 6.591], [1.972, 1.714, 10.111], [0.329, 9.528, 6.14], [2.285, 8.049, 9.765], [4.987, 1.571, 8.017], [7.572, 1.033, 12.052], [0.548, 7.845, 11.8], [9.874, 1.693, 7.022], [0.847, 9.98, 10.317], [4.968, 0.4, 11.87], [2.157, 7.042, 5.243], [1.189, 4.888, 13.212], [2.559, 4.57, 12.394], [0.668, 2.539, 14.259], [5.928, 7.634, 13.017], [5.635, 9.435, 7.433], [4.702, 1.822, 6.424], [6.578, 3.609, 8.319], [3.113, 8.473, 7.295], [0.396, 4.108, 14.414], [6.849, 3.928, 15.506], [1.97, 3.516, 8.33], [2.541, 3.203, 9.785], [10.328, 1.296, 8.507], [8.047, 4.34, 6.127], [5.467, 2.702, 9.088], [7.188, 3.207, 6.849], [5.518, 9.542, 5.82], [3.924, 1.717, 21.913], [0.424, 0.247, 23.306], [5.033, 3.66, 14.473], [7.42, 1.717, 21.918], [5.669, 4.204, 23.683], [5.675, 6.646, 23.734], [6.6, 0.355, 18.567], [5.676, 9.454, 23.679], [8.574, 0.253, 16.436], [3.317, 3.799, 17.838], [8.645, 5.447, 18.964], [7.354, 4.068, 19.634], [7.238, 3.094, 17.93], [9.118, 8.743, 16.254], [0.421, 4.245, 21.726], [0.418, 6.968, 21.921], [0.429, 9.496, 21.722], [7.444, 6.198, 14.646], [2.176, 9.451, 23.677], [2.522, 5.443, 16.839], [3.921, 4.246, 21.728], [4.106, 4.423, 19.55], [0.422, 1.72, 21.92], [8.354, 1.511, 18.131], [10.824, 8.706, 17.882], [3.922, 6.966, 21.923], [9.17, 4.204, 23.682], [7.522, 8.422, 17.668], [7.426, 6.964, 21.915], [10.041, 6.749, 18.529], [10.473, 1.055, 15.493], [1.052, 5.518, 18.396], [2.176, 1.393, 23.73], [3.925, 0.247, 23.304], [3.827, 8.036, 19.367], [9.168, 6.649, 23.741], [1.904, 0.777, 15.873], [9.094, 0.08, 19.415], [8.999, 2.742, 19.934], [3.928, 9.491, 21.723], [7.422, 5.498, 23.31], [9.17, 2.834, 22.208], [5.508, 2.965, 20.098], [3.679, 9.39, 17.969], [2.386, 7.344, 16.149], [4.049, 5.111, 15.392], [7.421, 0.249, 23.309], [9.172, 8.084, 22.206], [0.945, 4.676, 15.8], [2.17, 4.201, 23.682], [9.176, 9.457, 23.674], [9.36, 6.807, 16.681], [7.454, 9.261, 19.472], [2.171, 8.082, 22.206], [3.718, 9.542, 15.117], [1.511, 0.695, 19.055], [2.545, 3.035, 20.168], [5.67, 1.398, 23.736], [5.671, 2.837, 22.208], [5.675, 8.082, 22.207], [2.166, 6.643, 23.736], [7.422, 9.494, 21.725], [0.417, 5.497, 23.311], [2.193, 9.336, 16.473], [2.018, 8.304, 20.101], [2.173, 2.835, 22.206], [3.919, 5.496, 23.313], [9.608, 0.586, 13.648], [9.17, 1.397, 23.735], [7.423, 4.242, 21.727], [0.431, 9.741, 19.632], [5.868, 5.368, 19.229], [10.806, 9.426, 15.415], [8.996, 9.506, 11.528], [6.963, 5.958, 17.134], [3.56, 7.428, 13.992], [10.043, 2.182, 17.132], [7.719, 8.723, 14.73], [3.581, 6.298, 18.564], [8.297, 3.532, 11.412], [3.483, 3.366, 13.029], [5.696, 8.32, 20.054], [5.349, 6.497, 11.02], [4.872, 1.796, 14.916], [3.222, 0.77, 13.616], [5.954, -0.202, 16.141], [9.249, 8.087, 20.026], [0.684, 3.2, 18.952], [3.947, 1.083, 19.395]]}, "run_times": ["melt and quench of 2 cells with the learned potential PET-MAD, 64 runs (161 atoms): 2,054 to 5,359 s each on 4 vCPUs (AMD EPYC, Intel Xeon).", "r²SCAN relaxation, 128 runs (161 atoms): 134 to 1,491 s each on 16 vCPUs (AMD EPYC, Intel Xeon).", "HSE06 single point, 4 runs (161 atoms): 350 to 534 s each on 16 vCPUs (AMD EPYC)."]}